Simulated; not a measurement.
{"formula": "Sr5Ir6O18", "space_group": "Im-3", "property": "orbital make-up of the electronic states", "method": {"name": "r²SCAN, with Löwdin's projections of the states", "program": "our DFT code", "known_error": "In our tests on 61 crystals, our DFT code and VASP agreed within 0.05 eV on a centre and 1 point on a share nine times in ten, but another choice of orbitals often changes a share by 10 to 60% of itself, and typically moves a centre by 0.1 eV, or by 0.3 for an early metal's d and 0.7 for a metal's p."}, "notes": ["Our DFT code projects the states on free atoms' orbitals, made orthogonal by Löwdin's method, and our own script averages over energy, so counts and shares are approximate.", "A shell's centre is the mean energy of the middle 80% of its filled states, over all its element's atoms, and its marks are the means around their 10% and 90% points. Its count includes its share of the bonds, so a formally empty shell has one too.", "What a shell has below the lowest energy that is counted, as in the 2s bands of N, O and F, is left out, so its count can be short.", "Energies are from the Fermi level, and states are counted down to −12 eV. A shell may have gaps between its marks, so its centre is a mean and needn't be a level. Weight in a distant band can pull a mark far out, and the centre too.", "Densities of states are of both spins, and are converged to about 5%, except beside narrow peaks and in dips. Those at the Fermi level are averaged over about 0.1 eV, so beside a steep edge they take in its tail.", "The rest of the states lies in shells that aren't named, such as most elements' outer s, or in no orbital, as between the atoms. Most metals' empty p shells aren't projected on, so their neighbours' counts and shares take in part of that weight.", "The empty d shell of Sr is projected on for the shares, and not for the counts.", "The d shell of Sr is wide enough to take in part of the neighbours' states, so its weight at the Fermi level can be too high.", "These states are calculated without spin–orbit coupling, which would split Ir 5d."], "caution": "The crystal's structure or ground state is in some doubt; see the notes after the results.", "structure": {"cell": {"a": 9.296}, "sites": [["Sr", "2a", 0, 0, 0], ["Sr", "8c", 0.25, 0.25, 0.25], ["Ir", "12e", 0.1557, 0, 0.5], ["O", "12d", 0.3464, 0, 0], ["O", "24g", 0, 0.3359, 0.2896]], "relaxed_in": "r²SCAN", "starting_structure": "a calculated one from the Materials Project"}, "values": {"filled_shells": {"Ir 5d": {"electrons_per_atom": 6.6, "centre_eV": -3.67, "lower_mark_eV": -7.4, "upper_mark_eV": -0.3}, "O 2p": {"electrons_per_atom": 5.0, "centre_eV": -4.38, "lower_mark_eV": -7.2, "upper_mark_eV": -1.6}}, "states_at_the_fermi_level_per_eV_per_atom": 0.46, "mean_states_per_eV_per_atom_in_ranges_from_the_fermi_level": {"−1.5 to 0 eV": 0.61, "−0.3 to 0 eV": 0.64, "0 to 0.3 eV": 0.31, "0 to 1.5 eV": 0.18}, "shares_at_the_fermi_level_percent": {"Ir 5d": 57, "O 2p": 39, "Sr 4d": 2, "the rest": 2}, "states_at_the_fermi_level_per_eV_per_atom_of_its_element": {"Sr 4d": 0.053, "Ir 5d": 1.26, "O 2p": 0.29}}, "ground_state": {"method": "r²SCAN", "program": "our DFT code", "energy_above_hull_meV_per_atom": 148, "magnetic_order": "none"}, "notes_on_the_results": {"notes": ["Within 1.5 eV of the Fermi level the density of states, per eV and atom and averaged over about 0.1 eV, is highest (0.93) at −0.55 eV. It stays above half of that from −1.08 to −0.03 eV. Unaveraged, it is under 0.002, as in a gap or a very light band, from about +0.53 to +1.53 eV.", "The remaining notes are on the crystal's structure and ground state.", "Started from a learned potential's guess instead, DFT relaxes the crystal into another form, with space group C2/m and 13.58 Å³ per atom, which is 33 meV per atom lower, and which the energy above the hull doesn't count.", "Another structure of this formula, one from the Materials Project in space group Im-3 too, with much the same sites but 2% smaller in volume, lies 18 meV per atom below the crystal.", "Spin–orbit coupling takes the ground state's density of states at the Fermi level from 0.46 to 0.28 per eV per atom."]}, "run_times": {"this_property": ["Our DFT code, r²SCAN single point with density of states, 2 runs (29 atoms, 6×6×6 k-mesh, 10×10×10 k-mesh for the density of states): 32 to 35 s each on 16 vCPUs (AMD EPYC).", "Of these, the runs added for the analysis of the shells (methods run: r²SCAN) used 9.3 vCPU-minutes.", "Of these, the runs added for the analysis of the Fermi level (methods run: r²SCAN) used 8.5 vCPU-minutes.", "A calculation may also rest on runs that weren't added for it."]}}